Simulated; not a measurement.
{"step": "Ge–Ge + HF → Ge–F + H–Ge", "site": "a vacancy of O", "place": "1.9 Å into the amorphous GeO₂ from interface 1, Ge(001) under GeO₂", "stack": "GeO₂ on Ge(001)", "series": ["the reactions of one O vacancy (at O134, a vacancy of O) in a stack of GeO₂ on Ge(001), by the reagent", "the step Ge–Ge + HF → Ge–F + H–Ge, at the O vacancy of amorphous GeO₂ in a stack of GeO₂ on Ge(001), by its depth at interface 1, Ge(001) under GeO₂"], "model": "The clean cell has 193 atoms and is 11.4 × 11.4 Å in the plane. It repeats 18 Å of Ge and 11 Å of amorphous GeO₂, with no vacuum. In the plane the Ge has r²SCAN's lattice constant (a = 5.677 Å). The film is one small, fully bonded network of about 3.6 g/cm³, which stands in for the glass. The channel's atoms with one, two and three bonds to O number 4, 4 and 0 at interface 1, and 1, 4 and 3 at interface 2. The cell is one of 48 networks that were annealed by switching bonds under a model of springs, with six H atoms on chosen sorts of site. The learned potential PET-MAD relaxed the lowest, and r²SCAN chose among eight for a low energy, a clean gap, a small field in the channel and a usual density. The cell was aged until 47 anneals and pushes with PET-MAD proposed nothing that r²SCAN put 0.01 eV lower. r²SCAN then relaxed its atoms and its period. A real interface has many local structures, and this is only one.", "method": "Plane-wave PAW DFT in our DFT code, with waves that fade out about a cutoff of 510 eV and end at 561, the one k-point (¼, ¼, ¼) and 0.01 eV of Gaussian smearing. A model of springs sketched routes for this step, with its possible partners and the sides from which they meet. A learned potential followed those, and proposed 3 routes. The meta-GGA r²SCAN took a single point at each one's top, and relaxed the ends of each, with all atoms free in a fixed lattice. It ran a climbing-image nudged elastic band of five inner images on 2 of them, and the one with about the lowest top is given, with a preference for the named bonds and for low ends. The screened hybrid HSE06 then relaxed that route's ends and band again. The values in the double range-separated hybrid HISS are single points on HSE06's structures. The values in r²SCAN+rVV10 and the GGA RPBE are single points on r²SCAN's structures. The periodic images of each stage's fitted dipole are removed by this study's own model of layered dielectrics. Every functional's start, top and end were solved with a search for lower electronic states. This is one step at one site of one model, and another mechanism can be lower. The energies have no vibrations, tunnelling or temperature.", "known_errors": "Against 10 measured activation energies of H₂'s reaction with dangling bonds and of the H's loss, with zero-point terms, HSE06 was 0.35 eV off on average (16% of their size). That missed our marks, but beat predicting no change between like cases. The others' mean misses were: HISS 0.36 eV (17%), r²SCAN 0.39 eV (18%). At the Si and Ge of a channel, its barriers counted from H₂ in the gas were on average 0.33 eV too low (21%), and its energies to free an H atom 0.48 eV too high (18%). Some of the measured barriers count from H₂ dissolved in the oxide, which could move that first error by 0.1 eV (6%) either way. Those are all in Si, SiGe, SiC or SiO₂, and no other material's, passivant's or step's energy was checked. In 162 cases drawn at random, a wider search from another seed found a top over 0.1 eV lower in r²SCAN for 11, by up to 1.05 eV (65% of its barrier). In 124 cases, VASP's r²SCAN barrier on the same structures differed by 0.01 eV on average (0.9%). A site alone was relaxed once from the clean stack's structure, with no search for lower forms. ", "notes": ["In r²SCAN the program warned that an end may lie above its minimum, which would make the barrier from it too low.", "In r²SCAN another route's end, with the products placed otherwise, lies 0.06 eV under this one's, so the barrier from there is that much higher."], "conventions": "The reaction energy is the end's less the start's. Each is this route's own local minimum, with the reactants or the products side by side, and their lowest form can lie well under it. Atoms keep their numbers in the clean stack, but for added ones and the site's own H, which follow those, and z runs across the layers. Each near atom is given in one periodic image, so a bond may cross the cell's edge. An IAO charge is an atom's charge in our DFT code's intrinsic atomic orbitals.", "bonds_in_HSE06": {"broken": ["Ge97–Ge118", "F194–H195"], "formed": ["Ge97–F194", "Ge118–H195"]}, "barrier_eV": {"HSE06": 1.88, "HISS": 2.04, "r²SCAN": 1.77, "r²SCAN+rVV10": 1.78, "RPBE": 1.57}, "reverse_barrier_eV": {"HSE06": 1.38, "HISS": 1.64, "r²SCAN": 1.32, "r²SCAN+rVV10": 1.29, "RPBE": 0.93}, "reaction_energy_eV": {"HSE06": 0.5, "HISS": 0.4, "r²SCAN": 0.46, "r²SCAN+rVV10": 0.48, "RPBE": 0.65}, "eV over the neutral site alone and HF in the gas": {"start": {"HSE06": -0.13, "HISS": -0.17, "r²SCAN": -0.35, "r²SCAN+rVV10": -0.52, "RPBE": 0.22}, "top": {"HSE06": 1.75, "HISS": 1.87, "r²SCAN": 1.42, "r²SCAN+rVV10": 1.26, "RPBE": 1.79}, "end": {"HSE06": 0.37, "HISS": 0.23, "r²SCAN": 0.11, "r²SCAN+rVV10": -0.03, "RPBE": 0.87}}, "agreement_of_the_functionals": {"spread_of_the_barrier": "0.47 eV, or 25% of HSE06's barrier", "all_give_the_reaction_energy_one_sign": true}, "paths": {"HSE06": {"distance_along_it_angstrom": [0.0, 1.31, 2.55, 3.68, 4.76, 6.22, 6.68], "uncorrected_energy_eV": [0.0, 0.58, 1.88, 1.17, 0.81, 0.52, 0.51], "lengths_angstrom": {"Ge97–Ge118": [2.48, 2.6, 3.11, 3.61, 3.69, 3.57, 3.58], "Ge97–F194": [2.89, 2.72, 2.33, 1.87, 1.79, 1.77, 1.77], "Ge118–H195": [2.55, 2.37, 1.71, 1.49, 1.5, 1.52, 1.52], "F194–H195": [0.97, 0.93, 1.36, 1.85, 2.01, 2.29, 2.33]}}, "r²SCAN": {"distance_along_it_angstrom": [0.0, 0.48, 1.41, 3.0, 4.4, 5.71, 7.13], "uncorrected_energy_eV": [0.0, 0.05, 0.28, 1.77, 1.05, 0.64, 0.46], "lengths_angstrom": {"Ge97–Ge118": [2.48, 2.49, 2.53, 3.08, 3.67, 3.63, 3.57], "Ge97–F194": [2.92, 2.88, 2.75, 2.39, 1.85, 1.78, 1.78], "Ge118–H195": [2.56, 2.85, 2.54, 1.7, 1.49, 1.5, 1.52], "F194–H195": [0.98, 0.95, 0.94, 1.4, 1.86, 2.11, 2.33]}}}, "hydrogen's_vibrations_in_r²SCAN": {"moving_atoms_with_all_others_held": ["H195"], "harmonic_modes_per_cm": {"start": [873, 982, 2809], "top": ["730i", 823, 1211], "end": [622, 904, 2152]}, "zero_point_energy_to_add_eV": {"barrier": {"H": -0.163, "D": -0.115}, "reverse_barrier": {"H": -0.102, "D": -0.072}, "reaction_energy": {"H": -0.061, "D": -0.043}}}, "rates": {"about": "Estimates as (kT/h) exp(−barrier/kT), with any zero-point term above, and with no entropy or tunnelling. They are for atoms that already lie as at that end, so the supply of a reactant isn't in them. A barrier under 0.15 eV has none, nor has a path with no top between its ends, or an end that is held or that lies over a dip. The isotope ratio is from the harmonic partition functions of the modes above. An error of 0.1 eV is a factor of 18 at 125 °C, and of 6 at 400 °C.", "forward at 125 °C": {"log10_per_second": {"HSE06": -8.8, "HISS": -10.8, "r²SCAN": -7.4, "r²SCAN+rVV10": -7.5, "RPBE": -4.9}, "spread_in_decades": 5.9, "rate_over_that_with_D_for_every_moving_H": 4.1}, "forward at 400 °C": {"log10_per_second": {"HSE06": 0.3, "HISS": -0.9, "r²SCAN": 1.1, "r²SCAN+rVV10": 1.0, "RPBE": 2.6}, "spread_in_decades": 3.5, "rate_over_that_with_D_for_every_moving_H": 2.4}, "reverse at 125 °C": {"log10_per_second": {"HSE06": -3.3, "HISS": -6.5, "r²SCAN": -2.5, "r²SCAN+rVV10": -2.1, "RPBE": 2.4}, "spread_in_decades": 8.9, "rate_over_that_with_D_for_every_moving_H": 2.6}, "reverse at 400 °C": {"log10_per_second": {"HSE06": 3.6, "HISS": 1.6, "r²SCAN": 4.0, "r²SCAN+rVV10": 4.3, "RPBE": 6.9}, "spread_in_decades": 5.3, "rate_over_that_with_D_for_every_moving_H": 1.9}}, "electrons_in_HSE06": {"gap of Ge, eV": 0.67, "start": {"iao_charges": {"F194": -0.52, "H195": 0.44, "Ge118": 1.29, "Ge97": 0.47}}, "top": {"iao_charges": {"F194": -0.62, "H195": 0.11, "Ge118": 1.29, "Ge97": 0.75}}, "end": {"iao_charges": {"F194": -0.51, "H195": -0.13, "Ge118": 1.41, "Ge97": 0.93}}}, "ends_in_HSE06": {"start": [{"atom": "F194", "bonds_angstrom": {"H195": 0.97}}, {"atom": "H195", "bonds_angstrom": {"F194": 0.97}}, {"atom": "Ge118", "bonds_angstrom": {"O139": 1.75, "O172": 1.752, "O135": 1.798, "Ge97": 2.482}, "bond_angles_degrees": [106.9, 107.4, 108.0, 109.6, 110.5, 114.4]}, {"atom": "Ge97", "bonds_angstrom": {"O183": 1.787, "Ge93": 2.465, "Ge118": 2.482, "Ge92": 2.486}, "bond_angles_degrees": [92.1, 106.6, 107.3, 109.1, 117.7, 124.0]}], "end": [{"atom": "F194", "bonds_angstrom": {"Ge97": 1.768}}, {"atom": "H195", "bonds_angstrom": {"Ge118": 1.516}}, {"atom": "Ge118", "bonds_angstrom": {"H195": 1.516, "O172": 1.746, "O139": 1.748, "O135": 1.749}, "bond_angles_degrees": [102.2, 102.7, 105.1, 105.9, 118.0, 120.6]}, {"atom": "Ge97", "bonds_angstrom": {"O183": 1.764, "F194": 1.768, "Ge92": 2.426, "Ge93": 2.441}, "bond_angles_degrees": [95.8, 102.7, 103.4, 113.4, 115.9, 120.7]}]}, "near_atoms_in_HSE06_angstrom": {"start": {"H195": [-1.13, 0.78, -0.33], "F194": [-1.15, 0.39, -1.22], "Ge118": [0.5, 0.04, 1.5], "Ge97": [1.0, -1.39, -0.47], "O135": [-0.74, 1.28, 1.08], "O172": [-0.11, -1.0, 2.76], "O139": [1.88, 0.91, 2.13], "O141": [-2.56, -1.47, 0.74], "O183": [1.93, -2.54, 0.53], "O158": [-1.45, 3.14, -0.74], "Ge93": [2.25, 0.02, -2.06], "Ge92": [-0.71, -2.7, -1.7], "Ge115": [-1.02, 3.02, 0.94], "H98": [3.19, 0.89, -1.23], "Ge82": [0.76, 1.5, -3.35], "Ge90": [-0.43, 3.36, -2.18], "Ge131": [-3.97, -0.44, 0.91], "O188": [-3.57, 0.85, 1.98], "O145": [-1.55, -3.72, -0.45], "Ge83": [-2.15, -1.39, -3.3], "O192": [-4.23, 0.27, -0.65], "Ge126": [-2.7, -3.2, 0.78], "Ge124": [0.74, -1.76, 4.07], "O144": [0.37, 3.98, 1.27], "Ge112": [2.96, 1.97, 2.98], "Ge89": [-4.16, -0.4, -2.3], "Ge121": [2.74, -4.07, 0.65], "O151": [1.36, -0.45, 5.05], "O133": [4.42, 1.94, 2.03], "O182": [4.82, 2.3, -0.79], "Ge84": [0.6, -4.09, -3.39], "O181": [2.82, -4.84, -0.92]}, "top, those over 0.1 Å from the start": {"H195": [0.0, 0.0, 0.0], "F194": [-0.56, 0.07, -1.23], "Ge118": [0.36, 0.3, 1.64], "Ge97": [1.04, -1.55, -0.76], "O135": [-0.7, 1.68, 1.92], "O139": [1.98, 0.81, 2.12], "O183": [1.84, -2.44, 0.55], "O158": [-1.27, 2.8, -0.65], "Ge93": [2.37, 0.0, -2.11], "Ge92": [-0.77, -2.85, -1.78], "Ge115": [-1.04, 3.13, 1.04], "H98": [3.29, 0.78, -1.17], "Ge90": [-0.38, 3.23, -2.11], "O144": [0.22, 4.32, 1.21], "Ge121": [2.68, -3.98, 0.71], "O133": [4.39, 2.06, 2.06], "Ge84": [0.6, -4.2, -3.44], "O181": [2.67, -4.72, -0.88]}, "end, those over 0.1 Å from the start": {"H195": [1.66, 0.68, 0.76], "F194": [-0.19, -0.53, 0.03], "Ge118": [0.71, 0.64, 1.94], "Ge97": [0.91, -1.6, -0.85], "O135": [-0.79, 1.54, 1.82], "O172": [0.29, -0.88, 2.7], "O139": [1.62, 1.44, 3.2], "O141": [-2.66, -1.54, 0.56], "O183": [1.82, -2.39, 0.44], "O158": [-1.21, 2.73, -0.68], "Ge93": [2.25, -0.04, -2.16], "Ge92": [-0.82, -2.94, -1.9], "H98": [3.15, 0.75, -1.21], "Ge90": [-0.39, 3.24, -2.14], "O188": [-3.51, 0.83, 1.88], "O145": [-1.65, -3.83, -0.54], "Ge126": [-2.77, -3.26, 0.7], "Ge124": [0.98, -1.6, 4.11], "O144": [0.35, 4.08, 1.34], "Ge112": [3.0, 2.43, 3.38], "Ge121": [2.63, -3.93, 0.59], "O151": [1.55, -0.38, 5.23], "O133": [4.2, 2.11, 2.14], "O182": [4.71, 2.34, -0.67], "Ge84": [0.54, -4.25, -3.53], "O181": [2.66, -4.68, -0.99]}}, "other_routes_in_r²SCAN": ["Its top lies 0.02 eV over the given one's."], "run_times": ["r²SCAN relaxation in our DFT code (193 atoms): 119 s on 16 vCPUs (AMD EPYC).", "r²SCAN single point with a search for lower states in our DFT code, 5 runs (192 to 194 atoms): 159 to 550 s each on 16 vCPUs (AMD EPYC, Intel Xeon).", "sketches of the reaction's routes from a model of springs: 4 s on 2 vCPUs (AMD EPYC).", "searches for saddles and their ends with a learned potential, and not DFT (194 atoms): 38 s on one shared H100.", "r²SCAN single point in our DFT code, 3 runs (194 atoms): 55 to 104 s each on 16 vCPUs (AMD EPYC, Intel Xeon).", "r²SCAN relaxation of a reaction's end in our DFT code, 7 runs (192 to 194 atoms): 158 to 389 s each on 16 vCPUs (AMD EPYC, AMD EPYC 9755, Intel Xeon).", "r²SCAN elastic band in our DFT code, 2 runs (194 atoms): 540 to 769 s each on 32 vCPUs (AMD EPYC).", "HSE06 relaxation in our DFT code (193 atoms): 317 s on 32 vCPUs (AMD EPYC).", "HSE06 single point with a search for lower states in our DFT code (193 atoms): 48 s on one H200.", "HSE06 relaxation of a reaction's end in our DFT code, 2 runs (194 atoms): 222 to 485 s each on 32 vCPUs (AMD EPYC, Intel Xeon).", "HSE06 elastic band in our DFT code (194 atoms): 3,499 s on 32 vCPUs (AMD EPYC).", "HSE06 single point with a search for lower states in our DFT code, 3 runs (194 atoms): 753 to 1,012 s each on 32 vCPUs (AMD EPYC).", "HSE06 relaxation of a reaction's end in our DFT code (192 atoms): 17 s on one H100.", "HSE06 single point with a search for lower states in our DFT code (192 atoms): 43 s on one H100.", "HISS single point with a search for lower states in our DFT code, 3 runs (194 atoms): 841 to 2,954 s each on 32 vCPUs (AMD EPYC, Intel Xeon).", "HISS single point with a search for lower states in our DFT code (193 atoms): 60 s on one H200.", "HISS single point with a search for lower states in our DFT code (192 atoms): 57 s on one H100.", "RPBE single point with a search for lower states in our DFT code, 5 runs (192 to 194 atoms): 132 to 212 s each on 16 vCPUs (AMD EPYC, AMD EPYC 9755, Intel Xeon).", "r²SCAN+rVV10 single point with a search for lower states in our DFT code, 5 runs (192 to 194 atoms): 146 to 306 s each on 16 vCPUs (AMD EPYC, AMD EPYC 9755, Intel Xeon).", "r²SCAN displacements of hydrogen in our DFT code, 3 runs (194 atoms): 207 to 503 s each on 16 vCPUs (AMD EPYC, Intel Xeon Platinum 8488C)."]}